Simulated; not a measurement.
{"formula": "C10H8BrN", "space_group": "P2_1/c", "property": "electric field gradients and quadrupole couplings", "method": {"name": "r²SCAN+rVV10", "program": "dft", "known_error": "In our tests on 74 crystals, 83 quadrupole couplings of various elements lay typically 10% from the measured ones, and within 25% four times in five, though small ones can be far off."}, "notes": ["The gradients are for atoms at rest. Vzz is the tensor's principal value of largest size. A coupling is the size of eQVzz/h, for the isotope's tabulated quadrupole moment Q (Stone, IAEA, INDC(NDS)-0833, 2021). A site's number counts its element's sites in the structure's order.", "Our tests had no ²H, and no ¹⁴N in a molecule. Where water or a CH₃, NH₃ or NH₄ group turns, a measured coupling is an average, and can be far smaller.", "The remaining notes are on the crystal's structure and ground state.", "In a crystal of molecules, the gap in r²SCAN+rVV10 was typically 35 to 45% narrower than by G₀W₀ in our tests."], "caution": "Some of these results are doubtful; see the notes after them.", "values": {"sites": {"C1": {"Vzz_1e21_V_per_m2": 2.85, "asymmetry": 0.29}, "C2": {"Vzz_1e21_V_per_m2": 2.32, "asymmetry": 0.22}, "C3": {"Vzz_1e21_V_per_m2": 2.8, "asymmetry": 0.31}, "C4": {"Vzz_1e21_V_per_m2": -3.37, "asymmetry": 1.0}, "C5": {"Vzz_1e21_V_per_m2": 2.82, "asymmetry": 0.41}, "C6": {"Vzz_1e21_V_per_m2": 1.28, "asymmetry": 0.47}, "C7": {"Vzz_1e21_V_per_m2": 2.04, "asymmetry": 0.47}, "C8": {"Vzz_1e21_V_per_m2": -2.58, "asymmetry": 0.75}, "C9": {"Vzz_1e21_V_per_m2": 3.12, "asymmetry": 0.24}, "C10": {"Vzz_1e21_V_per_m2": 1.65, "asymmetry": 0.41}, "H1": {"Vzz_1e21_V_per_m2": 2.9, "asymmetry": 0.06, "isotope": "2H", "quadrupole_coupling_size_MHz": 0.201, "highest_NQR_line_MHz": 0.154}, "H2": {"Vzz_1e21_V_per_m2": 2.9, "asymmetry": 0.08, "isotope": "2H", "quadrupole_coupling_size_MHz": 0.2, "highest_NQR_line_MHz": 0.154}, "H3": {"Vzz_1e21_V_per_m2": 2.86, "asymmetry": 0.07, "isotope": "2H", "quadrupole_coupling_size_MHz": 0.197, "highest_NQR_line_MHz": 0.151}, "H4": {"Vzz_1e21_V_per_m2": 2.9, "asymmetry": 0.09, "isotope": "2H", "quadrupole_coupling_size_MHz": 0.2, "highest_NQR_line_MHz": 0.155}, "H5": {"Vzz_1e21_V_per_m2": 3.7, "asymmetry": 0.16, "isotope": "2H", "quadrupole_coupling_size_MHz": 0.256, "highest_NQR_line_MHz": 0.202}, "H6": {"Vzz_1e21_V_per_m2": 2.89, "asymmetry": 0.06, "isotope": "2H", "quadrupole_coupling_size_MHz": 0.2, "highest_NQR_line_MHz": 0.153}, "H7": {"Vzz_1e21_V_per_m2": 3.15, "asymmetry": 0.19, "isotope": "2H", "quadrupole_coupling_size_MHz": 0.218, "highest_NQR_line_MHz": 0.174}, "H8": {"Vzz_1e21_V_per_m2": 2.86, "asymmetry": 0.1, "isotope": "2H", "quadrupole_coupling_size_MHz": 0.198, "highest_NQR_line_MHz": 0.153}, "N": {"Vzz_1e21_V_per_m2": -7.97, "asymmetry": 0.36, "isotope": "14N", "quadrupole_coupling_size_MHz": 3.94, "highest_NQR_line_MHz": 3.31}, "Br": {"Vzz_1e21_V_per_m2": 72.8, "asymmetry": 0.12, "Vzz_axis": "towards a neighbouring C", "isotope": "79Br", "quadrupole_coupling_size_MHz": 543, "highest_NQR_line_MHz": 272}}}, "structure": {"cell": {"a": 13.425, "b": 4.067, "c": 16.889, "beta": 118.9}, "sites": [["C", "4e", 0.0524, 0.1809, 0.1593], ["C", "4e", 0.0907, 0.2128, 0.5997], ["C", "4e", 0.1148, 0.2461, 0.7493], ["C", "4e", 0.1891, 0.0328, 0.6311], ["C", "4e", 0.2156, 0.0576, 0.7831], ["C", "4e", 0.2561, 0.5609, 0.2231], ["C", "4e", 0.2764, 0.5108, 0.3766], ["C", "4e", 0.3579, 0.7566, 0.2623], ["C", "4e", 0.3759, 0.6864, 0.412], ["C", "4e", 0.416, 0.6938, 0.8552], ["H", "4e", 0.0251, 0.5372, 0.3666], ["H", "4e", 0.0434, 0.2269, 0.0285], ["H", "4e", 0.0884, 0.1642, 0.2968], ["H", "4e", 0.244, 0.0859, 0.9195], ["H", "4e", 0.3535, 0.5615, 0.6472], ["H", "4e", 0.4239, 0.7343, 0.4841], ["H", "4e", 0.462, 0.0757, 0.2458], ["H", "4e", 0.4933, 0.5478, 0.8828], ["N", "4e", 0.406, 0.6102, 0.7131], ["Br", "4e", 0.2275, 0.5658, 0.0374]], "relaxed_in": "r²SCAN+rVV10", "starting_structure": "a measured one from the Crystallography Open Database"}, "ground_state": {"method": "r²SCAN+rVV10", "program": "dft", "energy_above_hull_meV_per_atom": 238, "magnetic_order": "none"}, "notes_on_the_results": {"notes": ["Among the atoms of Br, Vzz lies along 2 different directions.", "By Löwdin's projections, Br's p orbital along the axis of Vzz holds 1.22 electrons, and the two across it 1.93 each on average. These counts move charge from anions to cations, so they compare only between sites with like neighbours, and to about 0.03 electron. In our tests such counts followed large changes of a gradient, but not always those of about 10%.", "Where the asymmetry is near 1, Vzz's sign and axis say little."]}, "run_times": {"this_property": ["r²SCAN+rVV10 single point with electric field gradients (80 atoms, 56 k-points): 31 s on 16 vCPUs (Intel Xeon).", "r²SCAN+rVV10 single point (80 atoms, 56 k-points): 38 s on 16 vCPUs (AMD EPYC).", "Together these used 18 vCPU-minutes."]}}